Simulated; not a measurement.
{"defect": "a dangling bond on Ge, backed by two Ge and one O", "passivant": "NH₂", "place": "0.8 Å into the Ge from interface 1, Ge(001) under GeO₂", "stack": "GeO₂ on Ge(001)", "series": ["one dangling bond's passivants (at H99, a dangling bond on Ge, backed by two Ge and one O) in a stack of GeO₂ on Ge(001), by the passivant", "NH₂ on the dangling bonds in a stack of GeO₂ on Ge(001)"], "model": "The clean cell has 193 atoms and is 11.4 × 11.4 Å in the plane. It repeats 18 Å of Ge and 11 Å of amorphous GeO₂, with no vacuum. In the plane the Ge has r²SCAN's lattice constant (a = 5.677 Å). The film is one small, fully bonded network of about 3.6 g/cm³, which stands in for the glass. The channel's atoms with one, two and three bonds to O number 4, 4 and 0 at interface 1, and 1, 4 and 3 at interface 2. The cell is one of 48 networks that were annealed by switching bonds under a model of springs, with six H atoms on chosen sorts of site. The learned potential PET-MAD relaxed the lowest, and r²SCAN chose among eight for a low energy, a clean gap, a small field in the channel and a usual density. The cell was aged until 47 anneals and pushes with PET-MAD proposed nothing that r²SCAN put 0.01 eV lower. r²SCAN then relaxed its atoms and its period. A real interface has many local structures, and this is only one.", "method": "Plane-wave PAW DFT in our DFT code, with waves that fade out about a cutoff of 510 eV and end at 561, the one k-point (¼, ¼, ¼) and 0.01 eV of Gaussian smearing. The meta-GGA r²SCAN and the screened hybrid HSE06 each relaxed all the atoms, at a fixed lattice. The learned potential PET-MAD, which knows no charge, relaxed 11 starts of the bare defect and 62 with the passivant, and proposed their forms. Rough neutral single points, and then the relaxed states' orbitals, suggested which charges could be stable with the Fermi level between about -1.6 and 1.7 eV on HSE06's scale below. No charge past ±4 was tried, nor past ±2 in a cell that differs from the clean one only by an O atom or an added H. r²SCAN relaxed the likeliest forms, and any that were built by rule, with the charge +1, 0 or −1 when bare and 0 with the passivant. In each charge that the passivated one held, it also relaxed any new form among the lowest two that another learned potential found from those forms and 32 or more distortions. For the passivated defect that search had two rounds, whose starts and forms are counted together, repeats included. The second had more and other distortions, and handed up to twice as many forms to r²SCAN. HSE06 relaxed the lowest of them, and further starts. Each charge's lowest state was then solved again with a free spin and a search for lower electronic states. A charge counts only if it stays at the defect, and its periodic images are removed by this study's own solution of Komsa and Pasquarello's model for layered dielectrics. The single points are only of the charges that HSE06 holds. So small a cell can't show a shallow level. A layer's band edges are calculated apart, in the same functional on a k-mesh, and lined up by the potential at its inner atoms. They are the bulk material's, and lack a thin layer's confinement, though a monolayer's are those of the lone sheet. A crystal's have r²SCAN's shift from spin–orbit coupling, which nothing else has, and a glass's lie in the tails of its bands. No energy has vibrations or temperature.", "known_errors": "Against 10 measured activation energies of H₂'s reaction with dangling bonds and of the H's loss, with zero-point terms, HSE06 was 0.35 eV off on average (16% of their size). That missed our marks, but beat predicting no change between like cases. The others' mean misses were: HISS 0.36 eV (17%), r²SCAN 0.39 eV (18%). At the Si and Ge of a channel, its barriers counted from H₂ in the gas were on average 0.33 eV too low (21%), and its energies to free an H atom 0.48 eV too high (18%). Some of the measured barriers count from H₂ dissolved in the oxide, which could move that first error by 0.1 eV (6%) either way. Those are all in Si, SiGe, SiC or SiO₂, and no other material's, passivant's or step's energy was checked. r²SCAN's anharmonic X–H stretches were on average 2.6% from 12 measured ones, some of them on free surfaces. That failed our check, as it did no better between like cases than predicting no change. Against 10 measured levels of dangling bonds at Si and SiC under SiO₂, HSE06 was 0.58 eV off on average (28% of the gap). That failed our check, as it did no better between like cases than predicting no change. On Si its +1/0 levels were on average 0.31 eV too low (28%), and its 0/−1 levels 0.13 eV too high (12%). On SiC those of a C adatom over a second-layer C, which may not be the measured centre, were 2.01 eV too high (62%). Against 46 measured levels of main-group defects in bulk crystals, placed in the middle of such stacks' channels, HSE06 gave a value for 43, and was 0.13 eV off on average (7% of the gap). That missed our marks, but beat predicting no change between like cases. Against 24 measured levels of transition metals placed likewise, HSE06 was 0.18 eV off on average (13% of the gap). That passed our check. Against 9 measured levels in insulators, which are less surely assigned, HSE06 gave a value for 7, and was 0.54 eV off on average (8% of the insulator's calculated gap), mostly too low. That missed our marks, but beat predicting no change between like cases. Against 36 measured valence offsets at insulators, HSE06 was 0.73 eV off on average (36% of their size), mostly too low. That missed our marks, but beat predicting no change between like cases. HSE06's isotropic hyperfine couplings were a median of 22% from 9 measured ones. That missed our marks, but beat predicting no change between like cases. This stack's HSE06 barrier for holes from Ge into amorphous GeO₂, as a mean over its interfaces, is 0.64 eV (16%) under the median of 3 laboratories' measurements, which span 0.9 eV. A 4×4 k-mesh moved r²SCAN's formation energies of seven defects by up to 0.03 eV (about 1%) in a stack on Si that is 12 Å wide, and a Si vacancy's by 0.18 eV (about 5%) in one of 11 Å. The search for forms had one round unless the method says two, and it can miss a lower one, above all in a glass. After one round, a harder search put some charge over 0.1 eV lower in r²SCAN in 18 of 70 random defects, by 0.55 eV on average (19% of those formation energies) and up to 1.3. After two, a third round did so in 8 of 50 others, by 0.47 eV on average (23% of those formation energies) and up to 1.0. A state with fewer than two unpaired electrons had our DFT code's light search for lower electronic states, and its standard one lowered none of 180 such states. In 139 defects, VASP's r²SCAN levels on the same structures differed by 0.02 eV on average (0.8% of the first layer's HSE06 gap). In 73 cases drawn at random, a wider search from another seed found a passivated form over 0.1 eV lower in r²SCAN for 21, by up to 3.44 eV (74% of its binding energy). In 69 cases, VASP's r²SCAN binding energy on the same structures differed by 0.03 eV on average (0.5%).", "notes": ["The stack was built round an H atom at this site, so a larger passivant may have less room than one that was there as the insulator grew.", "In each charge the search preferred forms in which the passivant stays as a cap on that atom. One with other bonds can be lower.", "In HSE06 the passivant isn't only a cap, as it also bonds to other atoms: in charge 0, Ge126. Such a charge's energies aren't those of one bond.", "Bare: At a level outside the gap of Ge, one of the two charges would in time give its carrier to those bands. It stays at the defect here, since this thin cell's gap is wider or its own atoms hold it.", "With the passivant: No other charge was run, as no form had an orbital at the defect that could take one in that range. This cell can't show a shallow level.", "With the passivant: The defect may have further levels in its own layer's wider gap, since a charge whose orbital lies in the bands of Ge can't be kept on it here.", "With the passivant: In charge 0 it lies 0.7 Å into the amorphous GeO₂ from interface 1, Ge(001) under GeO₂."], "conventions": "Edges, levels and orbitals count from each functional's own valence edge of Ge, where that layer comes nearest to the bare defect. A built-in field makes that edge vary with depth, which moves any energy that changes the charge. A binding energy is what it takes to remove the passivant, and a reaction energy is negative where passivation gives energy off. An energy at an edge or at mid-gap has the Fermi level there in Ge, and each defect in its lowest held charge. Atoms keep their numbers in the clean stack, added ones follow those, and z runs across the layers. Each near atom is at its periodic image nearest the defect, so a bond may cross the cell's edge. An IAO charge is an atom's charge in our DFT code's intrinsic atomic orbitals.", "band_edges_eV": {"HSE06": {"Ge": {"valence": 0.0, "conduction": 0.67}, "amorphous GeO₂": {"valence": -3.55, "conduction": 1.64}}, "HISS": {"Ge": {"valence": 0.0, "conduction": 0.93}, "amorphous GeO₂": {"valence": -4.05, "conduction": 2.23}}, "TASK": {"Ge": {"valence": 0.0, "conduction": 0.73}, "amorphous GeO₂": {"valence": -3.13, "conduction": 2.1}}, "r²SCAN": {"Ge": {"valence": 0.0, "conduction": 0.26}, "amorphous GeO₂": {"valence": -2.88, "conduction": 1.06}}, "G₀W₀ from HSE06, in the bulk crystal, on HSE06's scale, with no like correction to the defect's levels": {"known_error": "G₀W₀'s edges aren't shown to be better than the hybrids'.", "Ge": {"valence": -0.51, "conduction": 0.27}}}, "binding_energy_eV": {"against a free NH₂ radical": {"with both in charge 0": {"HSE06": 3.29, "HISS": 3.4, "r²SCAN": 3.38}, "at the valence edge": {"HSE06": 3.29, "HISS": 3.33, "r²SCAN": 3.38}, "at mid-gap": {"HSE06": 3.21, "HISS": 3.4, "r²SCAN": 3.3}, "at the conduction edge": {"HSE06": 2.88, "HISS": 2.99, "r²SCAN": 3.17}}}, "reaction_energy_at_mid-gap_eV": {"exchanging atoms with N₂ molecules and H₂ molecules": {"HSE06": -1.73, "HISS": -2.05, "r²SCAN": -1.81}, "from NH₃, giving off 1/2 H₂": {"HSE06": -0.62, "HISS": -0.82, "r²SCAN": -0.82}}, "effect on the gap of Ge": {"bare, it has a deep level in the gap; with the passivant, it is neutral across the gap": ["HSE06", "HISS", "r²SCAN"]}, "lowest_held_charges_as_the_Fermi_level_rises_through_that_gap": {"bare": {"HSE06": ["0", "−1"], "HISS": ["+1", "0", "−1"], "TASK": ["0", "−1"], "r²SCAN": ["0", "−1"]}, "passivated": {"HSE06": ["0"], "HISS": ["0"], "r²SCAN": ["0"]}}, "charge_transition_levels_eV": {"bare": {"+1/0": {"HSE06": -0.04, "HISS": 0.07, "TASK": -0.28, "r²SCAN": -0.25}, "0/−1": {"HSE06": 0.25, "HISS": 0.52, "TASK": 0.22, "r²SCAN": 0.05}}, "passivated": "No deep level was found."}, "agreement_of_the_functionals": {"spread_of_the_binding_energy_at_mid-gap": "0.19 eV, or 6% of HSE06's binding energy", "all_give_the_reaction_with_the_elements_one_sign": true, "all_give_one_effect_on_the_gap": true}, "bare_at_mid-gap_in_HSE06": [{"charge": "−1", "net_spin_moment_mu_B": 0, "atoms": [{"atom": "Ge91", "bonds_angstrom": {"O165": 1.805, "Ge81": 2.592, "Ge88": 2.62}, "bond_angles_degrees": [89.6, 89.9, 95.8], "iao_charge": 0.42, "iao_charge_in_the_clean_stack": 0.62}], "largest_move_of_a_host_atom_angstrom": {"within 5 Å": 0.58, "beyond": 0.07}, "localised_orbitals": [{"eV": -0.16, "spin": "both", "filling": 1.0, "share_on_the_near_atoms": 0.59, "largest_shares": {"Ge91": 0.23, "Ge88": 0.09, "Ge81": 0.09, "O165": 0.05}}], "included_correction_for_periodic_images_eV": 0.02}], "passivated_in_HSE06": [{"charge": "0", "net_spin_moment_mu_B": 0, "atoms": [{"atom": "N194", "bonds_angstrom": {"H196": 1.014, "H195": 1.023, "Ge91": 1.917, "Ge126": 2.003}, "bond_angles_degrees": [102.6, 105.8, 110.0, 111.6, 112.0, 114.1], "iao_charge": -0.74}, {"atom": "H195", "bonds_angstrom": {"N194": 1.023}, "iao_charge": 0.33}, {"atom": "H196", "bonds_angstrom": {"N194": 1.014}, "iao_charge": 0.32}, {"atom": "Ge91", "bonds_angstrom": {"O165": 1.768, "N194": 1.917, "Ge81": 2.457, "Ge88": 2.464}, "bond_angles_degrees": [92.3, 101.6, 106.8, 112.1, 116.2, 122.7], "iao_charge": 0.83, "iao_charge_in_the_clean_stack": 0.62}], "new_bonds_angstrom": {"Ge91–N194": 1.92, "Ge126–N194": 2.0, "N194–H195": 1.02, "N194–H196": 1.01}, "largest_move_of_a_host_atom_angstrom": {"within 5 Å": 0.75, "beyond": 0.82}, "included_correction_for_periodic_images_eV": 0.0, "near_atoms_angstrom": {"N194": [0.12, 0.3, 0.29], "H195": [-0.72, -0.08, 0.74], "H196": [0.87, -0.33, 0.55], "Ge91": [-0.27, 0.11, -1.58], "O165": [-1.57, -1.05, -1.26], "Ge126": [0.48, 2.18, 0.87], "O145": [1.72, 1.98, -0.46], "O156": [-1.25, 2.36, 0.42], "O148": [0.99, -1.68, 2.1], "O187": [-1.8, -1.41, 1.73], "O147": [0.65, 1.87, 2.63], "Ge81": [1.41, -1.05, -2.93], "Ge117": [-0.54, -1.7, 2.94], "O158": [2.33, -2.76, -0.08], "Ge88": [-1.47, 1.84, -2.86], "Ge115": [2.52, -2.35, 1.61], "Ge94": [-2.68, -2.32, -1.75], "O137": [-0.63, -0.32, 3.95], "Ge90": [3.12, -2.18, -1.56], "O141": [0.89, 3.94, 0.95], "Ge127": [-3.27, -2.27, 1.32], "O144": [3.69, -1.08, 1.72], "Ge129": [0.12, 1.24, 4.15]}}], "hydrogen's_vibrations_in_r²SCAN": {"charge": "0", "stretches_with_only_that_bond's_atoms_moving_per_cm": [{"bond": "N194–H196", "length_angstrom": 1.016, "with_H": {"harmonic": 3509, "anharmonic_fundamental": 3366}, "with_D": {"harmonic": 2564, "anharmonic_fundamental": 2487}}]}, "higher_forms_with_the_passivant": {"charge 0": {"r²SCAN": [{"eV_higher": 0.63, "net_spin_moment_mu_B": 0, "new_bonds_angstrom": {"Ge91–N194": 1.81, "N194–H195": 1.01, "N194–H196": 1.02}}]}}, "run_times": ["r²SCAN relaxation in our DFT code, 9 runs (192 to 193 atoms): 119 to 332 s each on 16 vCPUs (AMD EPYC).", "search of the defect's forms with the learned potential PET-MAD, 3 runs (192 to 195 atoms): 136 to 323 s each on 16 vCPUs (AMD EPYC).", "r²SCAN single point with a search for lower states in our DFT code, 4 runs (192 to 193 atoms): 159 to 287 s each on 16 vCPUs (AMD EPYC).", "r²SCAN rough single points on the proposed forms in our DFT code, 3 runs (192 to 195 atoms): 134 to 181 s each on 16 vCPUs (AMD EPYC, Intel Xeon 6975P-C).", "HSE06 relaxation in our DFT code (193 atoms): 317 s on 32 vCPUs (AMD EPYC).", "HSE06 single point with a search for lower states in our DFT code, 4 runs (192 to 193 atoms): 43 to 56 s each on one H200.", "HSE06 relaxation in our DFT code, 3 runs (192 atoms): 20 to 33 s each on one H200.", "HISS single point with a search for lower states in our DFT code, 4 runs (192 to 193 atoms): 60 to 87 s each on one H200.", "TASK single point with a search for lower states in our DFT code, 4 runs (192 to 193 atoms): 150 to 266 s each on 16 vCPUs (AMD EPYC).", "r²SCAN relaxation in our DFT code, 9 runs (193 to 195 atoms): 13 to 19 s each on one H100.", "relaxations with a learned potential, and not DFT, 2 runs (195 atoms): 7 to 15 s each on one shared H100.", "r²SCAN single point with a search for lower states in our DFT code (195 atoms): 13 s on one H100.", "HSE06 relaxation in our DFT code (195 atoms): 21 s on one H100.", "HSE06 single point with a search for lower states in our DFT code (195 atoms): 52 s on one H100.", "HISS single point with a search for lower states in our DFT code (195 atoms): 59 s on one H100.", "r²SCAN displacements of hydrogen in our DFT code (195 atoms): 447 s on 16 vCPUs (Intel Xeon 6975P-C)."]}